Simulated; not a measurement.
{"formula": "In3AlSb4", "space_group": "P-43m", "property": "effective masses", "method": {"name": "r²SCAN+rVV10 without spin–orbit coupling or phonons, as the bare bands' conductivity masses, averaged over each edge's carriers at 300 K", "program": "The DFT code and BoltzTraP2 26.3.1", "known_error": "In our tests against HSE06 with spin–orbit coupling, r²SCAN's mean masses were 8% off for the electrons of 12 semiconductors and 13% off for the holes of nine, which were mostly too light."}, "notes": ["The distance to the next band is the least at one k-point, among the states within 0.1 eV of the edge.", "A density-of-states mass gives the effective density of states at 300 K, and can lie under the conductivity mass where a band isn't parabolic.", "Spin–orbit coupling on its heavy atoms can change the masses markedly.", "Spin–orbit coupling splits a degenerate valence top, and in our tests on nine cubic crystals made the holes' density-of-states mass 1.8 times lighter.", "The remaining notes are on the crystal's structure and ground state.", "Without spin–orbit coupling, a narrow gap in r²SCAN+rVV10 of a compound of Sb, Te, Hg or Tl can be too wide as well as too narrow.", "With spin–orbit coupling a gap in r²SCAN+rVV10 is usually too narrow, so it needn't be nearer the real one than the gap without."], "values": {"electron_mass_mₑ": 0.047, "electron_density_of_states_mass_mₑ": 0.042, "effective_density_of_conduction_states_at_300_K_per_cm3": 2.1e+17, "conduction_bottom_at": "Γ", "distance_to_the_next_conduction_band_eV": 0.66, "hole_mass_mₑ": 0.37, "hole_density_of_states_mass_mₑ": 1.3, "effective_density_of_valence_states_at_300_K_per_cm3": 3.8e+19, "valence_top_at": "Γ", "distance_to_the_next_valence_band_eV": 0.0}, "structure": {"cell": {"a": 6.427}, "sites": [["In", "3c", 0, 0.5, 0.5], ["Al", "1a", 0, 0, 0], ["Sb", "4e", 0.2415, 0.2415, 0.2415]], "relaxed_in": "r²SCAN+rVV10", "starting_structure": "an ordered model of a disordered alloy, made by putting other elements into a structure from the Materials Project or the Crystallography Open Database and relaxing it with the learned potential PET-OMat"}, "ground_state": {"method": "r²SCAN+rVV10", "program": "dft", "energy_above_hull_meV_per_atom": 6, "magnetic_order": "none"}, "notes_on_the_results": {"notes": ["Three bands meet at the valence top.", "The remaining notes are on the crystal's structure and ground state.", "Another structure of this formula, one built by analogy with a form of In₃GaSb₄, in space group I-42m, lies 5 meV per atom below the crystal."]}, "run_times": {"this_property": ["r²SCAN+rVV10 single point with band energies (8 atoms, 5×5×5 k-mesh, bands at 19 k-points): 11 s on 4 vCPUs (AMD EPYC).", "r²SCAN+rVV10 single point with band energies, 5 runs (8 atoms, 5×5×5 k-mesh): from 9 s to 15 s (both of those: bands at 320 k-points) on 16 vCPUs (AMD EPYC), summing to 58 s.", "BoltzTraP2, band interpolation and Boltzmann transport (8 atoms, 6 bands, 481 irreducible k-points): 8 s on 4 vCPUs (Intel Xeon).", "Together these used 17 vCPU-minutes."]}}